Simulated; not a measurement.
{"material": "amorphous Ge₈₇Si₁₃ oxide", "nominal_atomic_percent": {"Ge": 29.0, "O": 66.67, "Si": 4.33}, "how_its_cells_were_made": "The learned potential PET-MAD-S 1.6 cooled 6 melts of about 100 atoms (starting temperature 3500 to 3900 K) at 77 to 85 K/ps, with its pressure corrected to DFT's, to 45% of their starting temperature, and then to 300 K in a few ps. VASP, in r²SCAN+rVV10 without spin, then relaxed each glass's atoms and volume at 0 K. Springs kept the hot anions from pairing. So fast a quench leaves more disorder than a real glass has, and the composition may really crystallise or unmix.", "cells": 6, "density": {"method": "The volume that VASP's r²SCAN+rVV10 gave after the learned potential's quench.", "known_error": "It was 4% from the measured density (root mean square) in 45 oxide glasses and dense films.", "g_per_cm3": 3.4}, "thermal_conductivity": {"method": "Calculated by the harmonic theory of Allen and Feldman, in r²SCAN+rVV10 without spin, by our plane-wave PAW DFT code. That relaxed each cell's atoms again at its volume, to 0.003 eV/Å, and found its force constants by perturbation theory, at 500 eV and Γ. They were interpolated to 4×4×4 wavevectors, with the long-ranged forces of the Born charges. A mode's diffusivity sums its couplings to the others by the heat flux, and we gave that sum's delta function a Gaussian's standard deviation of 1.1 to 1.2 meV, which is four spacings of the lower half of the modes. The modes have Bose–Einstein statistics, and the structure is frozen at every temperature. Anharmonicity, the long free paths of sound waves, any electrons' heat and a film's interfaces are left out.", "known_error": "It usually reads low, and it failed its check on films. For about 55 bulk oxide glasses at room temperature, it gave a median 0.8 of the measured value, and 0.65 to 1.1 for eight in ten. About a quarter of those were measured as diffusivities, which we multiplied by our own heat capacities. For 19 oxide and nitride films the median was 0.8 too, but that range was 0.5 to 1.6, and it predicted the changes between one laboratory's films no better than assuming none. In–Zn and In–Ga–Zn oxides read 0.45 to 0.75, and no oxide of Hf or Zr could be checked. Other temperatures are nearly unchecked, and the cold values can be much lower still, as Si₃N₄'s was at 100 K.", "numerical_tests": "In tests on three to fourteen oxide cells each, other k-points, a higher cutoff or HSE06 moved the value at 300 K by under 2%. Twice the atoms moved Al₂O₃'s by 2%, and SiO₂'s by −1 ± 8%. VASP's force constants, with our own sum, agreed within 3% in two cells.", "at_300_k_w_per_m_k": 0.566, "its_standard_error_over_the_cells": 0.02, "by_cell_at_300_k_w_per_m_k": {"1": 0.63, "2": 0.532, "3": 0.575, "4": 0.564, "5": 0.62, "6": 0.473}, "thermal_diffusivity_at_300_k_mm2_per_s": 0.32, "by_temperature_w_per_m_k": {"100 K": 0.365, "150 K": 0.454, "200 K": 0.506, "250 K": 0.54, "300 K": 0.566, "400 K": 0.599, "500 K": 0.62, "600 K": 0.633}}, "minimum_thermal_conductivity": {"method": "Cahill and Pohl's formula, for comparison, with the speeds of sound from Voigt's averages of VASP's r²SCAN+rVV10 elastic constants. For those a learned potential proposed how the ions follow a strain.", "known_error": "For about 75 oxides and nitrides, the value at 300 K was a median 1.0 times the measured one, and 0.7 to 1.6 for eight in ten. Such cells' Young's moduli average about a fifth under the measured ones, so the speeds are probably a tenth low.", "longitudinal_and_transverse_speeds_km_per_s": [3.89, 2.28], "at_300_k_w_per_m_k": 0.69, "at_high_temperature_w_per_m_k": 0.74}, "thermodynamics": {"method": "Our harmonic sums over the same r²SCAN+rVV10 modes of our DFT code, at constant volume.", "known_error": "They weren't checked against measurements. They leave out anharmonicity, expansion, the glass transition and the configurational entropy.", "heat_capacity_j_per_g_k": {"100 K": 0.227, "150 K": 0.327, "200 K": 0.405, "250 K": 0.468, "300 K": 0.519, "400 K": 0.592, "500 K": 0.639, "600 K": 0.669}, "vibrational_entropy_at_300_k_j_per_k_and_mole_of_atoms": 18.9, "zero_point_energy_mev_per_atom": 82.5}, "vibrations": {"method": "Our sums over the same harmonic r²SCAN+rVV10 modes and Allen–Feldman diffusivities of our DFT code, with the cells pooled. A participation ratio is 1 where all atoms share a mode's energy equally.", "known_error": "They weren't checked against measurements. In four cells of various glasses, VASP's wavenumbers agreed within about 5 cm⁻¹ (root mean square). So small a cell describes the lowest band poorly, and overstates a localised mode's participation ratio.", "columns": ["per cent of the modes", "their mean diffusivity in mm²/s", "per cent of the conductivity at 300 K", "their mean participation ratio at Γ", "per cent of the infrared intensity at Γ, by the Born charges of every cell"], "by_wavenumber_per_cm": {"0 to 100": [10.4, 0.656, 30.9, 0.44, 0.2], "100 to 200": [16.3, 0.462, 32.7, 0.45, 1.6], "200 to 300": [17.5, 0.323, 22.9, 0.44, 8.1], "300 to 400": [10.2, 0.157, 6.0, 0.33, 4.7], "400 to 500": [5.2, 0.061, 1.0, 0.16, 2.9], "500 to 600": [10.7, 0.083, 2.3, 0.2, 7.6], "600 to 700": [6.5, 0.056, 0.8, 0.13, 5.3], "700 to 800": [3.0, 0.033, 0.2, 0.05, 9.0], "800 to 900": [8.8, 0.15, 1.7, 0.15, 36.6], "900 to 1000": [6.9, 0.142, 1.0, 0.12, 13.1], "1000 to 1100": [3.7, 0.11, 0.3, 0.07, 8.5], "1100 to 1200": [0.7, 0.068, 0.0, 0.03, 2.5]}}, "dielectric_response": {"method": "Perturbation theory in r²SCAN+rVV10 by our DFT code, on a shifted 2×2×2 mesh, with the ions' part from the harmonic modes at Γ. One soft mode can dominate that part in a cell, so these are medians over every cell.", "known_error": "These weren't themselves checked against measurements. In 356 oxide cells both constants were a median 2% above those of a method in VASP, whose static constant erred by about 25% against measured oxides. That one was 1.6 to 1.8 times too high for five of nine films with much La or Zr, and only 0.4 to 0.6 of the four highest measured constants, those of Nb₂O₅, SrTa₂O₆, LaLuO₃ and a bismuth borate.", "electronic_dielectric_constant": 2.54, "static_dielectric_constant": 5.17, "mean_born_charges_e": {"Ge": 3.24, "O": -1.63, "Si": 3.33}}, "run_times": ["r²SCAN+rVV10 relaxation, perturbation theory with a field and Allen–Feldman sums in our DFT code, 6 runs (99 to 102 atoms): 706 to 1,489 s each on 16 vCPUs (AMD EPYC)."]}